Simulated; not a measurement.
{"formula": "TmAs", "space_group": "Fm-3m", "property": "orbital make-up of the electronic states", "method": {"name": "r²SCAN, with Löwdin's projections of the states", "program": "our DFT code", "known_error": "In our tests on 61 crystals, our DFT code and VASP agreed within 0.05 eV on a centre and 1 point on a share nine times in ten, but another choice of orbitals often changes a share by 10 to 60% of itself, and typically moves a centre by 0.1 eV, or by 0.3 for an early metal's d and 0.7 for a metal's p."}, "notes": ["Our DFT code projects the states on free atoms' orbitals, made orthogonal by Löwdin's method, and our own script averages over energy, so counts and shares are approximate.", "A shell's centre is the mean energy of the middle 80% of its filled states, over all its element's atoms, and its marks are the means around their 10% and 90% points. Its count includes its share of the bonds, so a formally empty shell has one too.", "Energies are from the Fermi level, and states are counted down to −17 eV. A shell may have gaps between its marks, so its centre is a mean and needn't be a level. Weight in a distant band can pull a mark far out, and the centre too.", "Densities of states are of both spins, and are converged to about 5%, except beside narrow peaks and in dips. Those at the Fermi level are averaged over about 0.1 eV, so beside a steep edge they take in its tail.", "The rest of the states lies in shells that aren't named, such as most elements' outer s, or in no orbital, as between the atoms. Most metals' empty p shells aren't projected on, so their neighbours' counts and shares take in part of that weight.", "The d shell of Tm is wide enough to take in part of the neighbours' states, so its weight in the filled states and at the Fermi level can be too high.", "The remaining notes are on the crystal's structure and ground state.", "Tm is calculated as trivalent, with its 4f electrons held in the core, so their moment and levels are left out. Its PAW file is pslibrary's, regenerated with an added f projector that was set by agreement with VASP."], "values": {"filled_shells": {"Tm 5d": {"electrons_per_atom": 2.0, "centre_eV": null, "lower_mark_eV": null, "upper_mark_eV": -1.4}, "As 4s": {"electrons_per_atom": 1.5, "centre_eV": -10.54, "lower_mark_eV": -11.1, "upper_mark_eV": -9.7}, "As 4p": {"electrons_per_atom": 4.0, "centre_eV": -2.44, "lower_mark_eV": -4.0, "upper_mark_eV": -1.2}}, "states_at_the_fermi_level_per_eV_per_atom": 0.08, "mean_states_per_eV_per_atom_in_ranges_from_the_fermi_level": {"−1.5 to 0 eV": 0.29, "−0.3 to 0 eV": 0.072, "0 to 0.3 eV": 0.08, "0 to 1.5 eV": 0.16}, "shares_at_the_fermi_level_percent": {"Tm 5d": 53, "As 4p": 45, "the rest": 2}, "states_at_the_fermi_level_per_eV_per_atom_of_its_element": {"Tm 5d": 0.084, "As 4s": 0.0, "As 4p": 0.072}}, "structure": {"cell": {"a": 5.719}, "sites": [["Tm", "4a", 0, 0, 0], ["As", "4b", 0.5, 0.5, 0.5]], "relaxed_in": "r²SCAN", "starting_structure": "a measured one from the Crystallography Open Database"}, "ground_state": {"method": "r²SCAN", "program": "our DFT code", "energy_above_hull_meV_per_atom": 0, "magnetic_order_without_4f_moments": "none"}, "notes_on_the_results": {"notes": ["Part of Tm 5d lies far down, among the s bands, which pull its lower mark down to −9.8 eV, and can pull its centre too, which comes out at −3.14 eV, so neither is given as a value.", "Within 1.5 eV of the Fermi level the density of states, per eV and atom and averaged over about 0.1 eV, is highest (0.78) at the lower end of that range. Within 1.5 eV of the Fermi level it is lowest (0.072) at −0.20 eV."]}, "run_times": {"this_property": ["Our DFT code, r²SCAN single point with density of states (2 atoms, 11×11×11 k-mesh, 20×20×20 k-mesh for the density of states): 6 s on 4 vCPUs (AMD EPYC)."]}}